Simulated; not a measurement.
{"formula": "YIn3S6", "space_group": "P2_1/m", "property": "electronic permittivity and Born charges", "method": {"name": "HSE06 perturbation theory, with the ions held, on the structure from r²SCAN", "program": "dft", "known_error": "In our tests of HSE06 on 19 crystals without moments, the electronic permittivity was typically 2% from the measured one, and at worst 35% too low."}, "notes": ["The indices and the reflectance, at normal incidence, hold well below the gap and above the vibrations, and the polarisability is by Clausius and Mossotti's relation. A single permittivity is a mean over directions, and the single index and the reflectance follow from the mean electronic permittivity. The principal indices are listed lowest first, and the birefringence is their spread.", "Tensors have x along a and y in the plane of a and b, and a Born tensor is that of the atom at its site's listed position, with a row for each direction of the field. An element's sites are numbered in the structure's order.", "The structure's stability wasn't tested in HSE06.", "The remaining notes are on the crystal's structure and ground state.", "The gap in r²SCAN is typically 20 to 30% too narrow, by our tests."], "caution": "Some of these results are doubtful; see the notes after them.", "structure": {"cell": {"a": 10.85, "b": 3.852, "c": 11.221, "beta": 111.95}, "sites": [["Y", "2e", 0.2019, 0.25, 0.051], ["In", "2e", 0.334, 0.25, 0.4387], ["In", "2e", 0.5962, 0.25, 0.1692], ["In", "2e", 0.9824, 0.25, 0.7048], ["S", "2e", 0.1049, 0.25, 0.4515], ["S", "2e", 0.2396, 0.25, 0.7976], ["S", "2e", 0.5616, 0.25, 0.3961], ["S", "2e", 0.5895, 0.25, 0.9283], ["S", "2e", 0.7606, 0.25, 0.7449], ["S", "2e", 0.9631, 0.25, 0.101]], "relaxed_in": "r²SCAN", "starting_structure": "a calculated one from the Alexandria database"}, "values": {"electronic_permittivity": 7.21, "refractive_index": 2.69, "principal_refractive_indices": [2.614, 2.715, 2.725], "birefringence": 0.111, "reflectance_below_the_gap": 0.209, "electronic_polarisability_Å3_per_formula_unit": 35.0, "electronic_permittivity_tensor": [[7.42, 0, 0.01], [0, 7.37, 0], [0.01, 0, 6.83]], "born_charges_e": [{"site": "Y", "mean": 3.88, "tensor": [[3.98, 0, -0.19], [0, 4.24, 0], [0.13, 0, 3.43]]}, {"site": "In1", "mean": 3.69, "tensor": [[3.61, 0, 0.59], [0, 4.03, 0], [0.89, 0, 3.43]]}, {"site": "In2", "mean": 3.92, "tensor": [[3.64, 0, -0.3], [0, 4.1, 0], [-0.55, 0, 4.01]]}, {"site": "In3", "mean": 3.67, "tensor": [[3.81, 0, 0.55], [0, 3.89, 0], [0.23, 0, 3.31]]}, {"site": "S1", "mean": -2.07, "tensor": [[-2.05, 0, -0.22], [0, -2.34, 0], [-0.28, 0, -1.83]]}, {"site": "S2", "mean": -2.43, "tensor": [[-3.09, 0, -0.27], [0, -2.36, 0], [-0.05, 0, -1.83]]}, {"site": "S3", "mean": -2.65, "tensor": [[-2.5, 0, 0.4], [0, -2.33, 0], [0.33, 0, -3.12]]}, {"site": "S4", "mean": -2.66, "tensor": [[-3.1, 0, -0.33], [0, -2.94, 0], [-0.27, 0, -1.94]]}, {"site": "S5", "mean": -2.65, "tensor": [[-1.88, 0, -0.01], [0, -3.04, 0], [0.06, 0, -3.02]]}, {"site": "S6", "mean": -2.71, "tensor": [[-2.42, 0, -0.21], [0, -3.25, 0], [-0.48, 0, -2.45]]}]}, "ground_state": {"method": "r²SCAN", "program": "dft", "energy_above_hull_meV_per_atom": 34, "magnetic_order": "none"}, "notes_on_the_results": {"notes": ["Those differ slightly, which adds to the error of any difference between the runs, and can by itself fail a check.", "The field's first k-mesh was too coarse, so HSE06's response is from a finer one."]}, "run_times": {"this_property": ["HSE06 single point (20 atoms, 15 k-points): 30 s on 16 vCPUs (Intel Xeon).", "HSE06 DFPT permittivity and Born charges with their ground state (20 atoms, 15 k-points): 10 min on 32 vCPUs (Intel Xeon).", "r²SCAN DFPT permittivity and Born charges with their ground state (20 atoms, 15 k-points): 1.7 min on 16 vCPUs (Intel Xeon).", "r²SCAN DFPT permittivity and Born charges with their ground state (20 atoms, 40 k-points, further k-points of its own for the field's response): 29 s on 16 vCPUs (AMD EPYC).", "HSE06 DFPT permittivity and Born charges with their ground state (20 atoms, 48 k-points, further k-points of its own for the field's response): 6.8 min on 32 vCPUs (Intel Xeon).", "Together these used 9.9 vCPU-hours."]}}